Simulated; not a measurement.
{"formula": "Bi2MnInO6", "space_group": "P1", "property": "refractive index and optical absorption", "method": {"name": "r²SCAN+U by independent particles, moved to HSE06's gap, without excitons, local fields, phonons or spin–orbit coupling", "program": "dft", "known_error": "We have no test on magnets, and in our tests on 54 other crystals with direct gaps over 1.2 eV, it missed the refractive index measured below the gap by 3% on average."}, "notes": ["In a magnet one shift for all transitions is crude, and those within an ion's own shell, which colour many such crystals, are missing. If p, d or f levels of Bi form a band edge, spin–orbit coupling mixes them, which can brighten a weak or forbidden transition, though not one that parity forbids, and can shrink the spread between polarisations.", "The onsets share the error of HSE06's gap. In our tests on 44 magnetic insulators of 3d metals, HSE06 missed the measured gap, mostly an edge of absorption, by 0.7 eV on average, and was usually too wide.", "Coordinates of k are in the reciprocal axes of the conventional cell.", "The remaining notes are on the crystal's structure and ground state.", "In our tests on oxides, the gap in r²SCAN with a U missed measured ones by 0.5 eV on average, and was about as often too wide as too narrow.", "r²SCAN+U can choose the wrong magnetic order, or give one to a crystal that really has none."], "values": {"refractive_index_at_long_wavelengths": 2.3, "electronic_permittivity": 5.3, "refractive_index_at_589_nm": 2.41, "refractive_index_at_589_nm_by_polarisation": {"at 57° from c": 2.33, "at 21° from b": 2.44, "at 16° from a": 2.47}, "birefringence_at_long_wavelengths": 0.134, "birefringence_at_589_nm": 0.139, "abbe_number": null, "onset_of_direct_absorption_at_1_per_μm_eV": 2.69, "onset_above_band_gap_eV": 0.18, "onset_of_direct_absorption_at_10_per_μm_eV": 4.14, "direct_absorption_at_589_nm_per_μm": 0, "efficiency_of_an_ideal_solar_cell_0.5_μm_thick_by_direct_absorption_percent": 8.1}, "structure": {"cell": {"a": 5.511, "b": 5.68, "c": 5.847, "alpha": 118.57, "beta": 117.42, "gamma": 90.43}, "sites": [["Bi", "1a", 0, 0, 0], ["Bi", "1a", 0.4708, 0.4914, 0.9851], ["Mn", "1a", 0.708, 0.1394, 0.4136], ["In", "1a", 0.2056, 0.6583, 0.4309], ["O", "1a", 0.0424, 0.361, 0.9228], ["O", "1a", 0.3578, 0.8287, 0.894], ["O", "1a", 0.406, 0.3108, 0.4162], ["O", "1a", 0.5376, 0.8396, 0.4228], ["O", "1a", 0.8498, 0.3439, 0.2939], ["O", "1a", 0.9286, 0.8873, 0.3075]], "relaxed_in": "r²SCAN+U (U = 1.7 eV on Mn)", "starting_structure": "a calculated one from the Alexandria database"}, "ground_state": {"method": "r²SCAN+U", "program": "dft", "energy_above_hull_meV_per_atom": 49, "magnetic_order": "ferromagnetic"}, "notes_on_the_results": {"notes": ["Every transition is moved up by 1.21 eV, which makes the least direct gap 2.69 eV, as in HSE06. The band gap in HSE06 is 2.51 eV, and without phonons nothing is absorbed between the two.", "The transition across r²SCAN+U's least direct gap, at a point near k = (0.49, 0.45, −0.22), is weak: its Kane energy 2|p|²/m is 0.40 eV, as a mean over polarisations. The first transition at that point whose mean Kane energy is 1 eV or more lies 2.32 eV higher.", "Some polarisation reaches 1 per μm at 2.69 eV, and at 2.86 eV all of them do, a spread of 0.17 eV. The first polarisation lies at 54° from c and the last at 4° from b, 89° apart.", "Up to 10 eV, the mean ε₂, smoothed by 0.1 eV, has peaks of 0.89 at 3.2 eV and 7.9 at 7.8 eV.", "The mean index rises by 0.1198 from 656 to 486 nm, for an Abbe number of 11.8, which doesn't count, since the crystal absorbs at or near those wavelengths.", "Sunlight (AM1.5G) offers 6.1 mA/cm² above the band gap of 2.51 eV, of which a film 500 nm thick on a mirror, with no reflection at its front, absorbs 4.0 by direct transitions. With only the radiative loss of a perfect absorber with that gap, a film's efficiency would be 8.1%.", "The remaining notes are on the crystal's structure and ground state.", "The gap depends on the magnetic order: on the k-points of the final runs in r²SCAN+U, an order with opposed spins at +2.1 meV per Mn has a gap about 0.3 eV wider than the given order's."]}, "run_times": {"this_property": ["HSE06 single point with band energies (10 atoms, 60 k-points, bands at 8 k-points, spin-polarised): 61 s on 16 vCPUs (AMD EPYC).", "r²SCAN+U single point with independent-particle optics (10 atoms, 336 k-points, 168-point k-mesh for the optics, 85 bands, k·p interpolation between the k-points, spin-polarised): 74 s on 16 vCPUs (AMD EPYC).", "r²SCAN+U single point with independent-particle optics (10 atoms, 336 k-points, 1 k-point for the optics, 19 empty bands, spin-polarised): 48 s on 16 vCPUs (AMD EPYC).", "Together these used 49 vCPU-minutes."]}}